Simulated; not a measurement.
{"formula": "MnFeZnGa", "space_group": "I-4m2", "property": "relaxed structure and formation energy", "method": {"name": "r²SCAN", "program": "dft", "known_error": "On magnetic metals in our tests, it missed measured formation enthalpies by 0.08 eV per atom and volumes by 2% on average. Its competing phases and elements may have used any of our builds. Put on one zero, their energies agreed within 0.13 meV per atom in nine of ten, but about one magnetic run in fifty ended in another state."}, "notes": ["A learned potential took the relaxation's first steps, and DFT finished it. No distortion of lower symmetry was looked for, except any that an order of spins or orbitals brings, so the crystal may be unstable against one.", "The hull is built from a list of measured and predicted phases of these elements, in the same method. Most of those were relaxed by a learned potential and then loosely by DFT, which in a few left the potential's cell as it was.", "In our tests the cohesive energies of 22 transition metals missed by 0.4 eV per atom on average, and a compound carries its elements' errors in proportion.", "The states at the Fermi level are averaged over about 0.1 eV.", "Our list of phases has no other structure of this formula, so none was compared.", "r²SCAN puts the magnetic metals Cr, Fe and Co too low in energy beside many of their compounds, so one that has been made can seem unstable, most of all where that element is among its competing phases. In our tests, the formation energies of CoSb, Co₂P, Zr₂Co, HfCo₂, FeGe, FeSi and Cr₃Si lay about 0.1 to 0.2 eV per atom above measured ones, but those of Pt's alloys with Cr or Fe (CrPt₃, FePt, FePt₃ and Fe₃Pt) lay about as far below.", "r²SCAN can give a metal moments that are too large, or that the real one lacks, and can choose the wrong order."], "caution": "Some of these results are doubtful; see the notes after them.", "values": {"formation_energy_eV_per_atom": -0.136, "energy_above_hull_meV_per_atom": 18, "cohesive_energy_eV_per_atom": 3.19, "band_gap_eV": 0.0, "states_at_fermi_level_per_eV_per_atom": 0.36, "unenhanced_sommerfeld_coefficient_mJ_per_K2_per_mol_of_atoms": 0.85, "density_g_per_cm3": 7.82, "volume_Å3_per_atom": 13.05, "magnetic_order": "ferromagnetic", "kind_of_order_is_decided_in_this_method": false, "net_moment_μB_per_formula_unit": 5.37, "dimensions_of_bonding": 3, "is_polar": false, "nearest_neighbours_Å": {"Mn–Fe": 2.62, "Zn–Ga": 2.62}, "neighbours": {"Mn": "4 Fe at 2.62 Å, 4 Zn at 2.65 Å and 4 Ga at 2.65 Å [cuboctahedron]", "Fe": "4 Mn at 2.62 Å, 4 Zn at 2.65 Å and 4 Ga at 2.65 Å [cuboctahedron]", "Zn": "4 Ga at 2.62 Å, 4 Mn at 2.65 Å and 4 Fe at 2.65 Å [cuboctahedron]", "Ga": "4 Zn at 2.62 Å, 4 Mn at 2.65 Å and 4 Fe at 2.65 Å [cuboctahedron]"}, "shortest_distances_of_other_pairs_Å": {"Mn–Mn": 3.71, "Fe–Fe": 3.71, "Zn–Zn": 3.71, "Ga–Ga": 3.71}, "lowest_mixture_of_other_formulas": [{"formula": "Fe3Ga", "space_group": "Pm-3m", "share_of_atoms": 0.333, "formation_energy_eV_per_atom": -0.126, "structure_is_from": "the Materials Project"}, {"formula": "MnGa", "space_group": "P4/mmm", "share_of_atoms": 0.333, "formation_energy_eV_per_atom": -0.236, "structure_is_from": "the Materials Project"}, {"formula": "MnZn3", "space_group": "Pm-3m", "share_of_atoms": 0.333, "formation_energy_eV_per_atom": -0.101, "structure_is_from": "the Materials Project"}], "energy_above_that_mixture_meV_per_atom": 18}, "structure": {"cell": {"a": 3.71, "c": 7.587}, "sites": [["Mn", "2a", 0, 0, 0], ["Fe", "2b", 0, 0, 0.5], ["Zn", "2c", 0, 0.5, 0.25], ["Ga", "2d", 0, 0.5, 0.75]], "relaxed_in": "r²SCAN", "before_relaxation": {"source": "a calculated one from the Open Quantum Materials Database", "space_group": "F-43m", "cell": {"a": 5.856}, "sites": [["Mn", "4a", 0, 0, 0], ["Fe", "4b", 0.5, 0.5, 0.5], ["Zn", "4c", 0.25, 0.25, 0.25], ["Ga", "4d", 0.75, 0.75, 0.75]]}}, "notes_on_the_results": {"notes": ["The crystal's relaxation began in space group F-43m with 4 atoms in the primitive cell, and didn't keep that symmetry.", "The formation energy is relative to antiferromagnetic δ-Mn (lower in r²SCAN than its usual form), ferromagnetic bcc Fe, hcp Zn and α-Ga.", "The magnetic order is undecided, since an order that lay near or below parallel spins in rougher runs has no final run on this structure."]}, "run_times": {"relaxation_and_ground_state": ["The learned potential PET-OMat, first guess at the structure, which DFT may not use (4 atoms): 7 s on 4 vCPUs (Intel Xeon).", "r²SCAN single point, 15 runs (spin-polarised): from 8 s (4 atoms, 6×6×6 k-mesh) to 88 s (16 atoms, 216 k-points, light settings) on 4 vCPUs (Intel Xeon), summing to 7.8 min.", "r²SCAN relaxation (4 atoms, 9×9×9 k-mesh, spin-polarised, 7 steps): 27 s on 4 vCPUs (Intel Xeon).", "r²SCAN relaxation, 9 runs (spin-polarised): from 7 s (4 atoms, 16×16×16 k-mesh, 5 steps) to 35 s (16 atoms, 200 k-points, 7 steps) on 16 vCPUs, summing to 2.4 min.", "r²SCAN single point, 2 runs (8 atoms, 432 k-points, spin-polarised, light settings): 26 to 34 s each on 4 vCPUs (Intel Xeon).", "r²SCAN single point with band energies (4 atoms, 3,888 k-points, bands at 336 k-points, spin-polarised): 16 s on 16 vCPUs (AMD EPYC).", "Together these used 80 vCPU-minutes."]}}